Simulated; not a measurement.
{"formula": "MnRe2O8", "space_group": "C2/m", "property": "band gap", "method": {"name": "HSE06, without phonons or spin–orbit coupling, but for the values that name the coupling", "program": "dft", "known_error": "In our tests on 44 magnetic insulators of 3d metals, HSE06 missed the measured gap, mostly an edge of absorption, by 0.7 eV on average, and was usually too wide."}, "notes": ["Whether the gap is direct is judged in the zone of the magnetic cell, which is twice as large as the crystal's primitive cell and folds its bands.", "Excitations within a partly filled d shell can absorb light far below this gap.", "That is with the moments along c, and is only an estimate, since a magnet's band edges may be other states in the two methods.", "The remaining notes are on the crystal's structure and ground state.", "r²SCAN+U+rVV10 can choose the wrong magnetic order, or give one to a crystal that really has none."], "values": {"band_gap_eV": 3.71, "gap_type": "direct", "least_direct_gap_eV": 3.71, "band_gap_with_spin_orbit_eV": 3.7, "sizes_of_the_largest_moments_within_atomic_spheres_μB": {"Mn": 4.22}}, "structure": {"cell": {"a": 9.954, "b": 5.946, "c": 5.4, "beta": 92.5}, "sites": [["Mn", "2a", 0, 0, 0], ["Re", "4i", 0.3304, 0, 0.3092], ["O", "4i", 0.1561, 0, 0.2853], ["O", "4i", 0.3743, 0, 0.6193], ["O", "8j", 0.1123, 0.2569, 0.8289]], "relaxed_in": "r²SCAN+U+rVV10 (U = 1.7 eV on Mn)", "starting_structure": "a calculated one from the Materials Project"}, "ground_state": {"method": "r²SCAN+U+rVV10", "program": "dft", "energy_above_hull_meV_per_atom": 0, "band_gap_eV": 2.77, "band_gap_with_spin_orbit_eV": 2.76, "magnetic_order": "antiferromagnetic"}, "notes_on_the_results": {"notes": ["The gap with spin–orbit coupling is HSE06's, less the 0.01 eV that the coupling takes from the gap in r²SCAN+U+rVV10 on this structure.", "The remaining notes are on the crystal's structure and ground state.", "The crystal's relaxation began in space group P-3 with 11 atoms in the primitive cell, and didn't keep that symmetry.", "An estimate puts this formula's other structure higher. It rests on a stored DFT result in the DFT code's r²SCAN+U+rVV10."]}, "run_times": {"this_property": ["HSE06 single point with band energies (22 atoms, 30 k-points, bands at 5 k-points, spin-polarised): 67 s on 16 vCPUs (AMD EPYC)."]}}